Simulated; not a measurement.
{"fragment": "SiH3I", "formula": "SiH3I", "face": "Ti₅Si₃(0001)", "about": "Part of a network of reactions for the thermal atomic layer deposition of Ti5Si3 on itself. The slab was cut from the crystal at rev-vdW-DF2's lattice (a = 7.444, c = 5.105 Å), and is 7.7 Å thick, with its lowest 53% of atoms held and Si and Ti outermost. In rev-vdW-DF2 it had the lowest surface energy of 13 endings of 3 low-index faces that aren't polar, each in its smallest cell, at chemical potentials midway between those of the film's equilibria with its two neighbouring solids. It's a magnet in rev-vdW-DF2, with up to 0.3 μB on an atom, and the learned potentials that proposed its structures take no spin. In rev-vdW-DF2's tests of this slab with Cl, CO and an adatom, a finer k-mesh than the energies' moved an energy of adsorption by up to 0.005 eV (0.2%), and more held layers by 0.08 eV (3.8%), where the percentages are of those energies' mean size. The moments lie in the slab's held underside, and the calculated crystal has none. They vary by a few μB a cell with the method and the k-mesh, at little cost in energy. r²SCAN+rVV10 would make the clean slab a stronger magnet, and 10 meV an atom lower than without spin, but that state isn't used.", "method": "Plane-wave PAW DFT. rev-vdW-DF2 made the structures and vibrations, from starts that learned potentials proposed, and r²SCAN+rVV10, optB88-vdW and RPBE are single points on those structures. optB88-vdW is close kin to rev-vdW-DF2, so their agreement shows little, and RPBE has no dispersion, so it binds large fragments too weakly. A star marks what is adsorbed. Each fragment is alone in its cell on a clean face, where a film that grows is crowded and rough. Energies are electronic, with no zero-point energy unless they say so. The slab is Ti54Si36, with its lowest 48 atoms held, in a cell of 1.44 nm² by 25 Å, with a dipole correction. Its k-mesh is 2×2 shifted for structures and 3×3 shifted for energies, which are extrapolated from a Gaussian smearing of 0.2 eV. Each energy had a search for lower electronic states. rev-vdW-DF2's also tested for a magnet, and the other methods have spin only where it found one. Free molecules and solids were relaxed in rev-vdW-DF2 too, in cells and meshes of their own, and each method has one cutoff for them and the slab. Atoms count as bonded within 1.22 times the sum of their covalent radii plus 0.1 Å, and hollows of different stacking aren't told apart. Wavenumbers are with the slab held still, so by the reduced mass the stretch of a bond to one of its atoms is too low, by up to about half where that atom is much the lighter.", "search": "The learned potential PET-MAD relaxed 40 starts, which were made by bringing the free molecule down onto the face, and as that could put its centre on the slab, 24 more that were docked. It then tried 16 changes to the lowest. Another learned potential relaxed 96 more starts. DFT relaxed 3 of the proposed structures.", "known_errors": ["Against 9 binding energies of H, O and small molecules on Ru, Rh and Ir, derived from measurements, the mean absolute error was 0.33 eV (29% of the mean size) in rev-vdW-DF2, 0.49 (43%) in r²SCAN+rVV10, 0.33 (29%) in optB88-vdW and 0.29 (25%) in RPBE. In rev-vdW-DF2, all of them were too strong. RPBE's error is mostly that of NH₃ and two alkanes, which it binds too weakly or not at all. In rev-vdW-DF2, 7 differences between them of over 0.2 eV (0.61 on average) were 25% off, and 100% had the right sign. So rev-vdW-DF2 missed our pass mark (0.2 eV and 25%, with differences under 50% off and 85% right in sign). Trends between faces are barely tested. No measured case had a halogen, a precursor or a large ligand, or was on Mo or a compound.", "A random 75 early fragments were searched again, about three times as hard and from another seed. In rev-vdW-DF2 that found a state over 0.1 eV lower (3% of a mean formation energy) in 6 of them, by at most 0.8 eV. The larger ones among them had had about 50 to 65 starts on PET-MAD, where later ones have 112."], "first_starts_that_became_something_else_on_PET-MAD": {"SiH3* + I*": 12, "SiH2I* + H*": 4}, "formation_energy_eV": {"reaction": "SiH4(g) + HI(g) → SiH3I* + H2(g)", "rev-vdW-DF2": -3.53, "r²SCAN+rVV10": -3.69, "optB88-vdW": -3.46, "RPBE": -2.48, "signs": "agree"}, "in_rev-vdW-DF2": {"bonded": "Si to 3 Ti; H to 1 Ti (×2); I to 1 Ti", "bonds_to_the_slab_Å": {"Si1–Ti(s)": [2.51, 2.51, 2.93], "H2–Ti(s)": [1.83], "H4–Ti(s)": [1.83], "I5–Ti(s)": [2.71]}, "own_bonds_Å": {"Si1–H2": 1.67, "Si1–H3": 1.49, "Si1–H4": 1.67, "Si1–I5": 3.02}, "bader_charge_e": -1.09, "bader_charges_e": {"Si1": 1.18, "H2": -0.6, "H3": -0.63, "H4": -0.6, "I5": -0.45}, "work_function_eV": {"clean": 4.54, "with_it": 4.79}, "d_band_centre_of_the_bonded_atoms_when_clean_eV": 0.95, "moment_of_the_cell_μB": {"clean": 2.07, "with_it": 2.87}, "largest_move_of_a_slab_atom_Å": 0.3, "wavenumbers_cm-1": "26 33 109 143 223 316 437 446 626 692 1271 1334 1437 1451 2156", "poses_and_their_eV_above_it_on_the_structures_mesh": [["Si to 3 Ti; H to 1 Ti (×2); I to 1 Ti", 0.0], ["Si to 3 Ti; H to 1 Ti (×3)", 0.32]]}, "doubts": ["Some of these results are doubtful; see the notes after them."], "notes_on_the_results": {"doubts": ["It has no spin in r²SCAN+rVV10, which would make the slab a stronger magnet. Its energy includes rev-vdW-DF2's change with spin less the clean slab's, of -0.02 eV.", "It had the program's warning on its electronic state: unconfirmed state."]}, "run_times": ["a search for a fragment's poses with the learned potential PET-MAD (95 atoms): 447 s on 16 vCPUs (AMD EPYC).", "relaxations with a learned potential, and not DFT (95 atoms): 19 s on one shared H100.", "rev-vdW-DF2 relaxation of a slab, 4 runs (90 to 95 atoms): 360 to 855 s each on 16 vCPUs (AMD EPYC, Intel Xeon).", "rev-vdW-DF2 single point on a slab, with a search for lower electronic states, 5 runs (90 to 95 atoms): 38 to 9,352 s each on 16 vCPUs (AMD EPYC, Intel Xeon).", "r²SCAN+rVV10 single point on a slab, with a search for lower electronic states, 2 runs (90 to 95 atoms): 184 to 334 s each on 16 vCPUs (AMD EPYC, Intel Xeon).", "optB88-vdW single point on a slab, with a search for lower electronic states, 2 runs (90 to 95 atoms): 889 to 1,016 s each on 16 vCPUs (AMD EPYC).", "RPBE single point on a slab, with a search for lower electronic states, 2 runs (90 to 95 atoms): 984 to 1,175 s each on 16 vCPUs (AMD EPYC).", "rev-vdW-DF2 force constants of an adsorbate by finite differences in the DFT code (95 atoms): 1,543 s on 16 vCPUs (AMD EPYC)."]}